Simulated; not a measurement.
{"material": "amorphous Hf₂₁Te₇₉ oxide", "family": "optical oxide films and glasses", "design": {"base": "Te", "second": "Hf", "second_percent": 21, "third": null, "third_percent": 0, "fourth": null, "fourth_percent": 0}, "nominal_atomic_percent": {"Hf": 7.0, "O": 66.67, "Te": 26.33}, "method": "One cell of this glass, which learned potentials quenched from the melt and DFT then relaxed. One cell's values scatter about the glass's. Springs kept the hot anions from pairing. So fast a quench leaves more disorder than a real glass has, and the composition may really crystallise or unmix. VASP then calculated the cells in r²SCAN+rVV10 at one k-point, without spin. A cell counts as relaxed if no force is over 0.15 eV/Å. A learned potential proposes how the ions follow a strain or a field, and directions in which it slides are pinned. That can leave one cell's modulus a fifth too high. The moduli are Voigt's averages, an upper bound. Neighbours are counted within 1.32 times the cation's usual distance to its three nearest anions, and their means are over the cations. The mean bond length averages each kind of bond's median. The formation energy is from the elements' crystals and molecules, whose runs had their own cutoff and k-meshes, with no correction. The electrons' responses are plain r²SCAN's. The spectrum is of independent electrons on a finer mesh, with the empty bands raised by HSE06's shift. Tauc's line is fitted where α is 30,000 to 200,000 per cm, and no gap is given where it ends well below the cells' lowest transitions. The index is at 633 nm, from ε∞ in a finite field, with that spectrum's dispersion.", "check_against_measurements": {"summary": "Against measurements on dense films and bulk glasses of oxides and oxynitrides, this method's mean error, and its root-mean-square error in a change, were: density 1% low and 5% (45 cases); Young's modulus 18% low and 21% (29 cases); index 1% high and 3% (34 cases); dielectric constant κ 3% low and 37% (76 cases); Tauc gap 13% low and 23% (31 cases, and 1 with no value). Over amorphous materials of all sorts, they were 1% high and 2% for 50 bond lengths, and 1% high and 13% for 53 coordination numbers. No formation energy or thermal conductivity was compared.", "properties": {"density": {"bar": "met", "least_change_taken_as_resolved": "12%"}, "Young's modulus": {"bar": "missed, with an error in a change of 21% (23% among films), against a bar of 11% and 64% for predicting no change", "least_change_taken_as_resolved": "26%"}, "refractive index": {"bar": "missed, with an error in a change of 4.1% among films, against a bar of 3.5% and 19% for predicting no change", "least_change_taken_as_resolved": "7%"}, "dielectric constant κ": {"bar": "missed, with an error in a change of 37% (45% among films), against a bar of 15% and 90% for predicting no change", "least_change_taken_as_resolved": "57%"}, "Tauc gap": {"bar": "missed, with an error in a change of 23%, against a bar of 9% and 39% for predicting no change", "least_change_taken_as_resolved": "26%"}, "mean bond length": {"bar": "missed, with an error in a change of 2.7% among films, against a bar of 2% and 22% for predicting no change", "least_change_taken_as_resolved": "4%"}, "mean coordination number": {"bar": "missed, with an error in a change of 13% (15% among films), against a bar of 10% and 69% for predicting no change", "least_change_taken_as_resolved": "17%"}}}, "atoms_in_the_cell": {"Hf": 7, "O": 66, "Te": 26}, "density_g_per_cm3": 6.137, "youngs_modulus_gpa": 55.338, "mean_coordination": 4.273, "mean_bond_length_angstrom": 1.982, "formation_energy_ev_per_atom": -1.634, "bulk_modulus_gpa": 38.725, "shear_modulus_gpa": 21.927, "failures": [], "structure_from_the_learned_potential": {"cubic_cell_side_angstrom": 11.383, "positions_angstrom": {"Hf": [[2.238, 7.419, 0.475], [2.185, 1.326, 10.381], [7.52, 10.023, 10.534], [8.249, 2.718, 7.907], [6.01, 4.034, 1.642], [3.136, 2.501, 7.482], [4.288, 1.408, 2.241]], "O": [[2.796, 7.451, 2.648], [4.158, 3.487, 2.343], [10.005, 4.113, 4.824], [9.339, 11.14, 5.172], [10.318, 4.451, 0.222], [5.266, 5.764, 2.713], [9.673, 2.812, 9.492], [4.108, 8.645, 7.745], [3.663, 8.954, 0.813], [6.679, 1.839, 8.759], [1.967, 5.727, 7.982], [9.506, 9.903, 9.861], [7.891, 0.737, 2.597], [8.108, 7.255, 7.837], [10.085, 6.787, 1.702], [0.949, 5.164, 4.159], [7.463, 5.408, 1.329], [11.33, 6.325, 6.236], [5.842, 11.163, 10.448], [7.005, 3.621, 3.434], [0.568, 8.577, 0.498], [3.971, 10.838, 5.149], [11.333, 1.648, 4.222], [3.369, 0.912, 0.542], [2.776, 6.799, 5.443], [8.518, 0.472, 11.237], [9.163, 9.699, 2.739], [1.527, 2.305, 8.64], [4.311, 3.802, 8.552], [1.191, 5.844, 1.702], [2.429, 11.272, 7.197], [5.411, 8.477, 3.2], [7.08, 8.5, 5.802], [5.873, 5.938, 5.822], [3.186, 4.215, 6.21], [5.511, 4.296, 11.037], [7.479, 8.029, 10.547], [4.832, 1.607, 6.633], [3.14, 7.673, 10.028], [6.063, 1.997, 1.214], [7.726, 4.593, 8.156], [7.696, 6.943, 3.686], [2.283, 1.985, 5.667], [5.657, 6.632, 9.079], [5.13, 10.888, 2.312], [1.55, 10.874, 9.77], [11.168, 10.448, 7.754], [10.151, 7.114, 10.179], [2.603, 0.863, 3.243], [9.949, 2.285, 6.663], [5.467, 1.483, 3.998], [9.95, 2.108, 1.971], [10.259, 8.401, 5.027], [1.314, 8.973, 6.135], [0.981, 3.319, 2.085], [10.805, 5.082, 8.652], [7.198, 9.727, 1.159], [6.771, 11.024, 6.092], [1.194, 6.094, 10.521], [3.871, 1.116, 9.05], [0.412, 1.666, 11.375], [3.509, 5.776, 0.842], [8.754, 0.443, 8.152], [6.859, 9.744, 8.499], [7.436, 2.592, 5.979], [2.867, 3.277, 10.853]], "Te": [[10.096, 8.158, 0.378], [3.85, 4.724, 10.199], [3.81, 9.3, 2.657], [0.447, 6.688, 8.91], [2.11, 0.259, 5.026], [10.928, 4.96, 2.024], [1.611, 9.833, 8.13], [7.577, 6.621, 5.727], [10.402, 10.033, 4.092], [8.205, 1.845, 1.071], [9.526, 2.092, 4.831], [6.698, 7.002, 2.105], [7.637, 6.269, 9.377], [11.241, 3.69, 10.065], [0.928, 7.525, 5.009], [10.291, 0.115, 9.174], [5.416, 1.583, 10.127], [3.168, 5.438, 2.697], [4.81, 8.385, 9.443], [4.947, 11.114, 6.817], [0.289, 4.42, 5.729], [0.406, 1.544, 2.01], [3.622, 5.912, 6.92], [5.909, 3.055, 4.907], [7.054, 10.389, 2.898], [8.009, 9.777, 6.998]]}}, "structure_relaxed_by_dft": {"cubic_cell_side_angstrom": 11.501, "positions_angstrom": {"Hf": [[2.274, 7.479, 0.426], [2.238, 1.43, 10.468], [7.578, 10.176, 10.667], [8.303, 2.804, 7.934], [6.085, 4.066, 1.649], [3.215, 2.561, 7.55], [4.291, 1.463, 2.277]], "O": [[2.891, 7.521, 2.62], [4.244, 3.543, 2.355], [10.153, 4.139, 4.836], [9.487, 11.304, 5.199], [10.487, 4.527, 0.187], [5.382, 5.864, 2.678], [9.746, 2.915, 9.539], [4.207, 8.726, 7.891], [3.577, 9.102, 0.789], [6.739, 1.915, 8.82], [1.973, 5.803, 8.041], [9.556, 10.116, 9.997], [8.091, 0.607, 2.576], [8.243, 7.364, 8.011], [10.223, 6.878, 1.648], [0.95, 5.25, 4.069], [7.579, 5.433, 1.391], [11.469, 6.419, 6.195], [5.88, 11.268, 10.42], [7.042, 3.598, 3.452], [0.608, 8.641, 0.448], [3.955, 10.933, 5.241], [11.487, 1.656, 4.302], [3.327, 1.046, 0.592], [2.805, 6.822, 5.497], [8.433, 0.589, 11.292], [8.755, 9.418, 3.167], [1.633, 2.386, 8.714], [4.385, 3.844, 8.664], [1.244, 5.916, 1.645], [2.433, 11.385, 7.305], [5.485, 8.655, 3.052], [7.13, 8.367, 5.945], [5.923, 5.849, 6.022], [3.244, 4.282, 6.316], [5.584, 4.292, 11.169], [7.655, 8.136, 10.702], [4.857, 1.556, 6.697], [3.241, 7.698, 10.133], [6.144, 1.989, 1.271], [7.846, 4.695, 8.204], [7.783, 6.58, 3.967], [2.319, 2.001, 5.759], [5.808, 6.736, 9.255], [5.018, 11.013, 2.201], [1.573, 11.093, 9.893], [11.275, 10.589, 7.896], [10.286, 7.279, 10.254], [2.664, 0.878, 3.346], [10.03, 2.343, 6.724], [5.541, 1.441, 4.011], [10.101, 2.039, 1.927], [10.525, 8.634, 5.102], [1.405, 8.987, 6.369], [0.973, 3.381, 2.062], [10.916, 5.197, 8.749], [7.194, 9.928, 1.149], [6.715, 10.932, 6.15], [1.22, 6.208, 10.574], [3.946, 1.184, 9.17], [0.44, 1.716, 11.461], [3.581, 5.846, 0.825], [8.825, 0.497, 8.207], [6.936, 9.766, 8.619], [7.461, 2.617, 6.031], [2.894, 3.386, 10.946]], "Te": [[10.252, 8.261, 0.346], [3.953, 4.765, 10.298], [3.808, 9.418, 2.619], [0.49, 6.766, 8.953], [2.11, 0.302, 5.086], [11.115, 5.041, 1.998], [1.594, 10.022, 8.306], [7.647, 6.47, 6.003], [10.276, 10.125, 3.988], [8.25, 1.842, 1.159], [9.715, 2.079, 4.889], [6.993, 6.975, 2.333], [7.766, 6.429, 9.569], [11.306, 3.772, 10.109], [0.978, 7.714, 5.106], [10.326, 0.174, 9.235], [5.524, 1.591, 10.196], [3.267, 5.558, 2.679], [4.883, 8.462, 9.582], [4.915, 11.186, 6.905], [0.32, 4.532, 5.652], [0.44, 1.603, 1.916], [3.64, 5.991, 6.994], [5.97, 3.025, 4.92], [6.915, 10.51, 2.904], [7.972, 9.73, 7.062]]}}, "run_times": ["melt and quench on the learned potential PET-MAD-S 1.6 (with VASP's single points, to correct its pressure), 6 runs (99 to 102 atoms): 8,378 to 9,944 s each on 4 vCPUs (AMD EPYC).", "r²SCAN+rVV10 relaxation in VASP, 6 runs (99 to 102 atoms): 487 to 2,987 s each on 16 vCPUs (AMD EPYC, Intel Xeon).", "r²SCAN response to a field in VASP, 4 runs (99 to 102 atoms): 2,022 to 2,639 s each on 16 vCPUs (AMD EPYC).", "r²SCAN+rVV10 force constants in VASP, 4 runs (99 to 102 atoms): 553 to 1,057 s each on 16 vCPUs (AMD EPYC, Intel Xeon).", "r²SCAN+rVV10 elastic constants in VASP, 6 runs (99 to 102 atoms): 787 to 1,139 s each on 16 vCPUs (AMD EPYC, Intel Xeon).", "HSE06 levels in VASP, 4 runs (99 to 102 atoms): 146 to 288 s each on 16 vCPUs (AMD EPYC, Intel Xeon).", "r²SCAN optical spectrum in VASP, 4 runs (99 to 102 atoms): 608 to 1,183 s each on 16 vCPUs (AMD EPYC, Intel Xeon)."]}